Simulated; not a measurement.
{"material": "amorphous Nb₀.₆Hf₀.₄O₂.₃ on Si", "family": "amorphous insulators on silicon, germanium and other cubic channels", "design": {"channel": "Si", "host": "Nb", "guest": "Hf", "share": 0.4, "nitrogen": 0}, "what": "one periodic stack of amorphous Nb₀.₆Hf₀.₄O₂.₃ and Si(001), with two interfaces", "formula": "Hf13Nb20O92Si88", "method": "A stack is periodic, with two abrupt interfaces on Si(001), and has no native oxide, interlayer, hydrogen or fixed charge. The insulator has just enough extra anions to take the electrons of the faces' cut bonds. The insulator was melted and quenched between the faces by the learned potential PET-MAD, with every mass set to 25 u, under restraints that keep the channel whole, its back bonds free of anions, the anions apart and the film unpolarised. Then r²SCAN relaxed it for up to about eight steps at one k-point, with the channel's inner planes held, and lined up the two sides by the potentials at their atoms. The insulator's edges are medians over 6 cells of the glass alone, which PET-MAD quenched and r²SCAN relaxed. They are from PBE0 with 1/ε∞ of exact exchange, in one snapshot of PET-MAD's zero-point and 300 K vibrations. The channel's edges are HSE06's at r²SCAN's lattice, with the valence edge raised as spin–orbit coupling raises r²SCAN's. The code is our DFT code, but for the channel's lattice and spin–orbit shift and the glass's ε∞, which are VASP's.", "check_against_measurements": {"summary": "This method failed its check, against internal photoemission from one group on 12 channels and photoemission from seven groups on silicon. Between channels, a change in the insulator's conduction edge over the channel's valence edge was 0.68 eV off (root mean square), where 0.5 was allowed and predicting no change gives 0.70. A change of insulator was 0.69 eV off for electrons, against 0.64, and 0.87 for holes, against 0.92. Without silica, both were about twice as far off as predicting no change. Against internal photoemission, the conduction edges of insulators other than silica lay 0.5 eV too low on silicon, on average, and 0.5 eV too high on germanium. Barriers for holes were 0.7 eV too high on average, and Al₂O₃'s and HfO₂'s on silicon 0.9 to 2.3 eV too high. Nine of the alloy channels weren't compared, SiGe among them. The channel's gap, which the barrier for electrons subtracts, is unchecked, as are the density, the permittivity and the bonds.", "properties": {}}, "caveats": ["The potential feels no long-range field, and it sets where the ions near the interface end up, and so the interface's dipole. Melting eight pairs again in r²SCAN moved their mean barriers by up to 0.7 eV, and the standard errors leave that out.", "A stack has a gap if r²SCAN gives it over 0.3 eV at its one k-point. The others are averaged in, and the mean is unsound if they are the majority.", "By our own rule, a cell is partly crystallised if its cations' strongest Bragg peak is over half a perfect crystal's. Glassy ones have 0.15 to 0.4 of it, and some lie between.", "The hybrid's gaps of these glasses can miss those of real films by about 2 eV either way. Silica's is 9.9 eV against a measured 8.9 (Afanas'ev and Stesmans, 2000)."], "this_stack": {"electron_barrier_ev": 0.53, "hole_barrier_ev": 3.562, "r2scan_gap_at_one_k_point_ev": 0.817}, "mean_of_all_stacks": {"electron_barrier_ev": 0.234, "hole_barrier_ev": 3.859, "percent_with_a_gap": 60.0}, "partly_crystallised": false, "strongest_bragg_peak_of_the_cations": 0.235, "mean_atom_of_the_channel_faces": {"bonds_to_insulator_anions": 2.0, "bonds_to_insulator_cations": 0.0, "bonds_along_the_face": 0.0, "share_with_under_four_bonds": 0.0}, "largest_force_left_ev_angstrom": 0.133, "quench_ps": 13.8, "structure_from_learned_potential": {"lattice_angstrom": [[10.88, 0.0, 0.0], [0.0, 10.88, 0.0], [0.0, 0.0, 34.04]], "sites_fractional": [["Si", 0.0239, 0.0105, 0.401], ["Si", 0.2133, 0.2332, 0.3985], ["Si", 0.9674, 0.4812, 0.3936], ["Si", 0.2716, 0.772, 0.3939], ["Si", 0.4691, 0.9845, 0.4], ["Si", 0.7731, 0.2674, 0.4031], ["Si", 0.5218, 0.5191, 0.3965], ["Si", 0.7199, 0.7314, 0.4003], ["Si", 0.1152, 0.3733, 0.3572], ["Si", 0.367, 0.1301, 0.3607], ["Si", 0.1247, 0.8774, 0.3573], ["Si", 0.3765, 0.6226, 0.3577], ["Si", 0.6285, 0.3694, 0.3609], ["Si", 0.8753, 0.1201, 0.3628], ["Si", 0.619, 0.8793, 0.3614], ["Si", 0.8629, 0.6298, 0.3582], ["Si", 0.9932, 0.2442, 0.3191], ["Si", 0.2511, 0.0023, 0.3187], ["Si", 0.9977, 0.7492, 0.3197], ["Si", 0.2476, 0.4977, 0.3196], ["Si", 0.4987, 0.2493, 0.3209], ["Si", 0.7491, 0.9998, 0.3215], ["Si", 0.5008, 0.7522, 0.3192], ["Si", 0.7466, 0.497, 0.3189], ["Si", 0.125, 0.125, 0.2797], ["Si", 0.375, 0.375, 0.2797], ["Si", 0.125, 0.625, 0.2797], ["Si", 0.375, 0.875, 0.2797], ["Si", 0.625, 0.125, 0.2797], ["Si", 0.875, 0.375, 0.2797], ["Si", 0.625, 0.625, 0.2797], ["Si", 0.875, 0.875, 0.2797], ["Si", 0.0, 0.0, 0.2397], ["Si", 0.25, 0.25, 0.2397], ["Si", 0.0, 0.5, 0.2397], ["Si", 0.25, 0.75, 0.2397], ["Si", 0.5, 0.0, 0.2397], ["Si", 0.75, 0.25, 0.2397], ["Si", 0.5, 0.5, 0.2397], ["Si", 0.75, 0.75, 0.2397], ["Si", 0.125, 0.375, 0.1998], ["Si", 0.375, 0.125, 0.1998], ["Si", 0.125, 0.875, 0.1998], ["Si", 0.375, 0.625, 0.1998], ["Si", 0.625, 0.375, 0.1998], ["Si", 0.875, 0.125, 0.1998], ["Si", 0.625, 0.875, 0.1998], ["Si", 0.875, 0.625, 0.1998], ["Si", 0.0, 0.25, 0.1598], ["Si", 0.25, 0.0, 0.1598], ["Si", 0.0, 0.75, 0.1598], ["Si", 0.25, 0.5, 0.1598], ["Si", 0.5, 0.25, 0.1598], ["Si", 0.75, 0.0, 0.1598], ["Si", 0.5, 0.75, 0.1598], ["Si", 0.75, 0.5, 0.1598], ["Si", 0.125, 0.125, 0.1199], ["Si", 0.375, 0.375, 0.1199], ["Si", 0.125, 0.625, 0.1199], ["Si", 0.375, 0.875, 0.1199], ["Si", 0.625, 0.125, 0.1199], ["Si", 0.875, 0.375, 0.1199], ["Si", 0.625, 0.625, 0.1199], ["Si", 0.875, 0.875, 0.1199], ["Si", 0.9998, 0.9998, 0.0788], ["Si", 0.2502, 0.2493, 0.0786], ["Si", 0.0011, 0.4996, 0.08], ["Si", 0.2417, 0.7557, 0.0805], ["Si", 0.501, 0.9999, 0.0802], ["Si", 0.7417, 0.2583, 0.0812], ["Si", 0.496, 0.5023, 0.0791], ["Si", 0.7494, 0.7523, 0.0788], ["Si", 0.1269, 0.3767, 0.0388], ["Si", 0.3746, 0.1201, 0.0393], ["Si", 0.1242, 0.8777, 0.0364], ["Si", 0.3629, 0.6275, 0.0423], ["Si", 0.6208, 0.3813, 0.0379], ["Si", 0.867, 0.1304, 0.0445], ["Si", 0.6266, 0.8804, 0.0387], ["Si", 0.8747, 0.6236, 0.0404], ["Si", 0.9707, 0.2713, 0.0055], ["Si", 0.2781, 0.976, 0.9965], ["Si", 0.0182, 0.7238, 1.0], ["Si", 0.2278, 0.5235, 0.9979], ["Si", 0.5174, 0.228, 0.0011], ["Si", 0.7316, 0.0337, 0.0007], ["Si", 0.4762, 0.7658, 0.0055], ["Si", 0.7708, 0.4844, 0.9985], ["Nb", 0.1634, 0.4317, 0.615], ["O", 0.6068, 0.1049, 0.5223], ["O", 0.7167, 0.3182, 0.8496], ["O", 0.4476, 0.9893, 0.6754], ["O", 0.1057, 0.5876, 0.6363], ["O", 0.7175, 0.8105, 0.6109], ["O", 0.8739, 0.8298, 0.798], ["O", 0.0864, 0.9796, 0.8462], ["O", 0.8028, 0.1086, 0.8884], ["O", 0.8951, 0.0246, 0.7176], ["O", 0.0085, 0.2054, 0.9644], ["Hf", 0.8774, 0.8557, 0.4823], ["O", 0.2138, 0.8304, 0.8997], ["O", 0.3088, 0.6395, 0.7072], ["Nb", 0.8086, 0.6978, 0.8311], ["O", 0.2166, 0.5688, 0.7756], ["Hf", 0.0471, 0.8484, 0.8073], ["O", 0.1215, 0.1214, 0.4126], ["Nb", 0.116, 0.6321, 0.4692], ["O", 0.8742, 0.3774, 0.411], ["O", 0.2184, 0.7201, 0.4365], ["O", 0.6119, 0.9889, 0.7406], ["O", 0.2836, 0.5827, 0.8638], ["Hf", 0.8829, 0.3827, 0.8392], ["O", 0.4983, 0.0376, 0.4434], ["Hf", 0.3814, 0.575, 0.563], ["O", 0.6872, 0.233, 0.7033], ["O", 0.3548, 0.5297, 0.6229], ["O", 0.0941, 0.8013, 0.7511], ["O", 0.6237, 0.1311, 0.9876], ["Nb", 0.86, 0.8693, 0.9258], ["O", 0.306, 0.7255, 0.5502], ["Hf", 0.5632, 0.8911, 0.6401], ["O", 0.5582, 0.6293, 0.5724], ["O", 0.2296, 0.4499, 0.5665], ["Nb", 0.7115, 0.7049, 0.5699], ["O", 0.3715, 0.8728, 0.4082], ["O", 0.5309, 0.2284, 0.814], ["O", 0.929, 0.2317, 0.811], ["Nb", 0.4139, 0.0126, 0.7351], ["O", 0.0142, 0.733, 0.4977], ["O", 0.5163, 0.4708, 0.6838], ["O", 0.2301, 0.3048, 0.6436], ["Nb", 0.416, 0.6147, 0.6674], ["O", 0.0949, 0.1751, 0.8826], ["O", 0.4832, 0.9018, 0.5902], ["Nb", 0.1401, 0.7601, 0.6376], ["O", 0.0564, 0.8505, 0.6761], ["O", 0.7054, 0.8073, 0.9327], ["O", 0.8135, 0.0082, 0.9622], ["Nb", 0.9465, 0.1783, 0.913], ["O", 0.1217, 0.6233, 0.9861], ["Hf", 0.6222, 0.6397, 0.9245], ["O", 0.0237, 0.6758, 0.8333], ["O", 0.3797, 0.8683, 0.9869], ["Nb", 0.1764, 0.0014, 0.901], ["O", 0.7583, 0.7827, 0.5241], ["Nb", 0.1544, 0.5643, 0.8254], ["O", 0.2397, 0.7722, 0.8155], ["Hf", 0.3058, 0.1375, 0.6586], ["O", 0.1203, 0.8361, 0.5914], ["O", 0.4574, 0.4568, 0.435], ["O", 0.5226, 0.4763, 0.9108], ["O", 0.0693, 0.0265, 0.7735], ["Nb", 0.5915, 0.3259, 0.6662], ["O", 0.3935, 0.2521, 0.4974], ["Nb", 0.6635, 0.1558, 0.8534], ["O", 0.8718, 0.3752, 0.992], ["O", 0.702, 0.0056, 0.6602], ["O", 0.4506, 0.2737, 0.9604], ["O", 0.3436, 0.3102, 0.8764], ["Nb", 0.3376, 0.7509, 0.8704], ["O", 0.7037, 0.3644, 0.6267], ["Nb", 0.3937, 0.3851, 0.9225], ["O", 0.2537, 0.3123, 0.4363], ["O", 0.6593, 0.7459, 0.802], ["O", 0.81, 0.2993, 0.54], ["O", 0.3101, 0.7667, 0.6387], ["O", 0.7377, 0.5357, 0.956], ["O", 0.7079, 0.6409, 0.8718], ["O", 0.8779, 0.8122, 0.8751], ["O", 0.5277, 0.1409, 0.8828], ["Hf", 0.0857, 0.148, 0.8192], ["O", 0.005, 0.994, 0.919], ["Hf", 0.2726, 0.7448, 0.7564], ["O", 0.8568, 0.0234, 0.5028], ["O", 0.2801, 0.4714, 0.9556], ["Hf", 0.7593, 0.1696, 0.5023], ["O", 0.9815, 0.9329, 0.4385], ["O", 0.2068, 0.5033, 0.4891], ["O", 0.3281, 0.9855, 0.5248], ["Nb", 0.3891, 0.1806, 0.8372], ["O", 0.4616, 0.8443, 0.8426], ["O", 0.3086, 0.0507, 0.8698], ["O", 0.5425, 0.7262, 0.6652], ["O", 0.6199, 0.6232, 0.4114], ["O", 0.2637, 0.9241, 0.728], ["Hf", 0.4492, 0.0816, 0.4974], ["Hf", 0.8351, 0.3962, 0.5868], ["O", 0.6641, 0.0102, 0.82], ["O", 0.4751, 0.2317, 0.6448], ["Nb", 0.3542, 0.4024, 0.4756], ["Nb", 0.5587, 0.8827, 0.8005], ["O", 0.4484, 0.8163, 0.7589], ["O", 0.018, 0.5524, 0.4335], ["O", 0.8405, 0.5398, 0.8116], ["O", 0.0027, 0.3697, 0.6052], ["O", 0.9154, 0.3365, 0.8965], ["O", 0.7735, 0.7866, 0.4405], ["O", 0.075, 0.4195, 0.8345], ["O", 0.4215, 0.0332, 0.7909], ["O", 0.1438, 0.0906, 0.6889], ["O", 0.8229, 0.5712, 0.5763], ["O", 0.2712, 0.0384, 0.6133], ["Nb", 0.7317, 0.0625, 0.7089], ["Nb", 0.0751, 0.9705, 0.7188], ["O", 0.5377, 0.67, 0.9767], ["O", 0.9549, 0.7694, 0.9591], ["O", 0.4531, 0.7115, 0.9054], ["O", 0.2359, 0.0299, 0.9538], ["O", 0.3672, 0.1637, 0.719], ["Hf", 0.3068, 0.8997, 0.5752], ["O", 0.4361, 0.4924, 0.5142], ["O", 0.7338, 0.2208, 0.4466], ["O", 0.2489, 0.2189, 0.8071]]}, "structure_after_r2scan": {"lattice_angstrom": [[10.88, 0.0, 0.0], [0.0, 10.88, 0.0], [0.0, 0.0, 34.04]], "sites_fractional": [["Si", 0.0271, 0.0095, 0.4008], ["Si", 0.2131, 0.2314, 0.3974], ["Si", 0.9697, 0.4765, 0.3938], ["Si", 0.2765, 0.7715, 0.3931], ["Si", 0.4729, 0.9816, 0.3991], ["Si", 0.7751, 0.265, 0.4021], ["Si", 0.5226, 0.5166, 0.3968], ["Si", 0.7203, 0.7269, 0.4], ["Si", 0.1159, 0.3716, 0.3565], ["Si", 0.3694, 0.1288, 0.3611], ["Si", 0.1266, 0.8755, 0.3576], ["Si", 0.3786, 0.6204, 0.3578], ["Si", 0.6293, 0.3681, 0.3612], ["Si", 0.8767, 0.1177, 0.3629], ["Si", 0.6214, 0.8762, 0.3613], ["Si", 0.8661, 0.6278, 0.3592], ["Si", 0.9925, 0.2432, 0.3187], ["Si", 0.2517, 0.0021, 0.3187], ["Si", 0.9981, 0.7487, 0.3197], ["Si", 0.2479, 0.4977, 0.3193], ["Si", 0.499, 0.2493, 0.3207], ["Si", 0.7496, 0.9989, 0.3211], ["Si", 0.501, 0.7512, 0.319], ["Si", 0.7476, 0.4969, 0.3192], ["Si", 0.125, 0.125, 0.2797], ["Si", 0.375, 0.375, 0.2797], ["Si", 0.125, 0.625, 0.2797], ["Si", 0.375, 0.875, 0.2797], ["Si", 0.625, 0.125, 0.2797], ["Si", 0.875, 0.375, 0.2797], ["Si", 0.625, 0.625, 0.2797], ["Si", 0.875, 0.875, 0.2797], ["Si", 0.0, 0.0, 0.2397], ["Si", 0.25, 0.25, 0.2397], ["Si", 0.0, 0.5, 0.2397], ["Si", 0.25, 0.75, 0.2397], ["Si", 0.5, 0.0, 0.2397], ["Si", 0.75, 0.25, 0.2397], ["Si", 0.5, 0.5, 0.2397], ["Si", 0.75, 0.75, 0.2397], ["Si", 0.125, 0.375, 0.1998], ["Si", 0.375, 0.125, 0.1998], ["Si", 0.125, 0.875, 0.1998], ["Si", 0.375, 0.625, 0.1998], ["Si", 0.625, 0.375, 0.1998], ["Si", 0.875, 0.125, 0.1998], ["Si", 0.625, 0.875, 0.1998], ["Si", 0.875, 0.625, 0.1998], ["Si", 0.0, 0.25, 0.1598], ["Si", 0.25, 0.0, 0.1598], ["Si", 0.0, 0.75, 0.1598], ["Si", 0.25, 0.5, 0.1598], ["Si", 0.5, 0.25, 0.1598], ["Si", 0.75, 0.0, 0.1598], ["Si", 0.5, 0.75, 0.1598], ["Si", 0.75, 0.5, 0.1598], ["Si", 0.125, 0.125, 0.1199], ["Si", 0.375, 0.375, 0.1199], ["Si", 0.125, 0.625, 0.1199], ["Si", 0.375, 0.875, 0.1199], ["Si", 0.625, 0.125, 0.1199], ["Si", 0.875, 0.375, 0.1199], ["Si", 0.625, 0.625, 0.1199], ["Si", 0.875, 0.875, 0.1199], ["Si", 0.0028, 0.9978, 0.0793], ["Si", 0.2532, 0.2477, 0.0787], ["Si", 0.0041, 0.4972, 0.0806], ["Si", 0.244, 0.7537, 0.0806], ["Si", 0.505, 0.9985, 0.0801], ["Si", 0.7448, 0.256, 0.0812], ["Si", 0.4988, 0.4998, 0.0793], ["Si", 0.7517, 0.7512, 0.0792], ["Si", 0.1327, 0.3775, 0.0389], ["Si", 0.3795, 0.1197, 0.0392], ["Si", 0.1272, 0.8771, 0.0363], ["Si", 0.3682, 0.627, 0.0428], ["Si", 0.6267, 0.3813, 0.0378], ["Si", 0.8738, 0.1301, 0.0448], ["Si", 0.636, 0.8834, 0.0385], ["Si", 0.8785, 0.6215, 0.0415], ["Si", 0.9805, 0.2684, 0.0062], ["Si", 0.2887, 0.9691, 0.9982], ["Si", 0.0181, 0.7243, 0.0013], ["Si", 0.2295, 0.5288, 0.9992], ["Si", 0.5248, 0.2271, 0.0019], ["Si", 0.7424, 0.0385, 0.9995], ["Si", 0.4876, 0.7636, 0.0078], ["Si", 0.7826, 0.4795, 0.9996], ["Nb", 0.2002, 0.3875, 0.6136], ["O", 0.603, 0.1174, 0.5217], ["O", 0.7477, 0.2584, 0.8434], ["O", 0.4789, 0.9478, 0.6734], ["O", 0.142, 0.5438, 0.6335], ["O", 0.7531, 0.7679, 0.6121], ["O", 0.9014, 0.7957, 0.801], ["O", 0.1057, 0.9418, 0.8476], ["O", 0.8274, 0.0515, 0.887], ["O", 0.9286, 0.9744, 0.7172], ["O", 0.0257, 0.1969, 0.966], ["Hf", 0.8852, 0.846, 0.4808], ["O", 0.227, 0.8051, 0.9012], ["O", 0.3457, 0.5819, 0.7105], ["Nb", 0.8316, 0.6658, 0.8343], ["O", 0.2427, 0.5245, 0.781], ["Hf", 0.0758, 0.8112, 0.8077], ["O", 0.1229, 0.1207, 0.4136], ["Nb", 0.1261, 0.6245, 0.4685], ["O", 0.8751, 0.3747, 0.4116], ["O", 0.2234, 0.7135, 0.4351], ["O", 0.644, 0.9389, 0.7381], ["O", 0.308, 0.5549, 0.8711], ["Hf", 0.9105, 0.3393, 0.8398], ["O", 0.5098, 0.0337, 0.4424], ["Hf", 0.424, 0.5323, 0.5636], ["O", 0.722, 0.1894, 0.705], ["O", 0.3948, 0.4897, 0.6241], ["O", 0.122, 0.7557, 0.7518], ["O", 0.6306, 0.132, 0.9865], ["Nb", 0.8638, 0.8665, 0.9232], ["O", 0.3501, 0.6853, 0.554], ["Hf", 0.5983, 0.8489, 0.6398], ["O", 0.6016, 0.5814, 0.5727], ["O", 0.2743, 0.4034, 0.5665], ["Nb", 0.7498, 0.6666, 0.5699], ["O", 0.3729, 0.8732, 0.4095], ["O", 0.5467, 0.1828, 0.8163], ["O", 0.9714, 0.2029, 0.8073], ["Nb", 0.4435, 0.9646, 0.7333], ["O", 0.0293, 0.7301, 0.4965], ["O", 0.5616, 0.4295, 0.684], ["O", 0.2649, 0.2639, 0.6443], ["Nb", 0.4524, 0.5697, 0.6696], ["O", 0.1065, 0.1412, 0.8839], ["O", 0.5173, 0.8603, 0.5904], ["Nb", 0.1737, 0.7169, 0.6366], ["O", 0.0866, 0.8001, 0.6762], ["O", 0.7058, 0.8153, 0.9298], ["O", 0.8282, 0.0202, 0.9604], ["Nb", 0.9586, 0.1419, 0.9179], ["O", 0.1229, 0.6265, 0.9858], ["Hf", 0.6378, 0.6389, 0.9277], ["O", 0.0491, 0.6419, 0.8357], ["O", 0.3893, 0.8617, 0.9878], ["Nb", 0.1937, 0.9767, 0.9029], ["O", 0.7852, 0.7522, 0.5252], ["Nb", 0.1811, 0.5316, 0.831], ["O", 0.2647, 0.7335, 0.817], ["Hf", 0.3419, 0.0969, 0.658], ["O", 0.1617, 0.8002, 0.5912], ["O", 0.4577, 0.4528, 0.4351], ["O", 0.5368, 0.476, 0.9149], ["O", 0.106, 0.9843, 0.7731], ["Nb", 0.6345, 0.2844, 0.6666], ["O", 0.3688, 0.2298, 0.4946], ["Nb", 0.685, 0.1036, 0.8531], ["O", 0.8801, 0.3683, 0.9909], ["O", 0.734, 0.9693, 0.6597], ["O", 0.4558, 0.2791, 0.9617], ["O", 0.3706, 0.2964, 0.8793], ["Nb", 0.3554, 0.7273, 0.8733], ["O", 0.7482, 0.3206, 0.6272], ["Nb", 0.4015, 0.3924, 0.9246], ["O", 0.2517, 0.3169, 0.4344], ["O", 0.6916, 0.7036, 0.7996], ["O", 0.8347, 0.2788, 0.538], ["O", 0.3391, 0.7206, 0.6446], ["O", 0.7553, 0.5355, 0.9569], ["O", 0.7159, 0.6317, 0.8728], ["O", 0.8983, 0.7805, 0.8782], ["O", 0.5518, 0.0997, 0.8852], ["Hf", 0.1152, 0.1064, 0.8194], ["O", 0.0277, 0.9673, 0.9233], ["Hf", 0.3003, 0.6946, 0.7574], ["O", 0.8454, 0.0066, 0.5032], ["O", 0.2866, 0.4767, 0.9573], ["Hf", 0.7615, 0.1606, 0.5006], ["O", 0.9857, 0.9321, 0.439], ["O", 0.2241, 0.504, 0.4919], ["O", 0.3551, 0.9524, 0.5237], ["Nb", 0.4117, 0.1603, 0.8459], ["O", 0.4893, 0.7947, 0.8422], ["O", 0.3295, 0.0184, 0.8706], ["O", 0.5733, 0.6871, 0.6667], ["O", 0.6194, 0.621, 0.4126], ["O", 0.2945, 0.8707, 0.7272], ["Hf", 0.4523, 0.0726, 0.4956], ["Hf", 0.8723, 0.3622, 0.5859], ["O", 0.6875, 0.9638, 0.8196], ["O", 0.5143, 0.1924, 0.6465], ["Nb", 0.3553, 0.3907, 0.4752], ["Nb", 0.5821, 0.8336, 0.7992], ["O", 0.4761, 0.7594, 0.7589], ["O", 0.0249, 0.5401, 0.4349], ["O", 0.8619, 0.5021, 0.8189], ["O", 0.0414, 0.3269, 0.6014], ["O", 0.9179, 0.2926, 0.8973], ["O", 0.7754, 0.7809, 0.4407], ["O", 0.0982, 0.3919, 0.8428], ["O", 0.4571, 0.9793, 0.7872], ["O", 0.1794, 0.0379, 0.6876], ["O", 0.8673, 0.5382, 0.5765], ["O", 0.3102, 0.0024, 0.6118], ["Nb", 0.7655, 0.0175, 0.7091], ["Nb", 0.108, 0.9216, 0.7181], ["O", 0.559, 0.6699, 0.9799], ["O", 0.9422, 0.7717, 0.9627], ["O", 0.4625, 0.7063, 0.9115], ["O", 0.2517, 0.0193, 0.9539], ["O", 0.3933, 0.1159, 0.7191], ["Hf", 0.3424, 0.8646, 0.5733], ["O", 0.4641, 0.4511, 0.5136], ["O", 0.7376, 0.2149, 0.4457], ["O", 0.2777, 0.1811, 0.8112]]}, "definitions": "The barrier for holes is the channel's valence edge less the insulator's, and that for electrons is the insulator's conduction edge less the channel's. By our own rule, the glass's valence edge passes over one filled level for every 20 anions, which in oxides usually puts it 0.2 to 0.7 eV under the highest, and with nitrogen can put it further. Its conduction edge passes over up to as many empty levels that are spread over fewer than ten atoms.", "run_times": ["r²SCAN and HSE06 on the channel's crystal in our DFT code (8 atoms): 26 s on 16 vCPUs (Intel Xeon).", "melt, quench and vibrations of the glass with PET-MAD, 6 runs (99 atoms): 2,102 to 2,988 s each on 4 vCPUs (AMD EPYC).", "r²SCAN relaxation of the glass in our DFT code, 6 runs (99 atoms): 211 to 707 s each on 16 vCPUs (AMD EPYC, Intel Xeon).", "levels of the glass in our DFT code, once with HSE06 and twice with dielectric-dependent PBE0, 6 runs (99 atoms): 361 to 695 s each on 16 vCPUs (AMD EPYC, Intel Xeon).", "melt and quench of the insulator on the channel with PET-MAD, 10 runs (213 atoms): 526 to 1,252 s each on 16 vCPUs (AMD EPYC, Intel Xeon).", "r²SCAN relaxation of the stack in our DFT code, 10 runs (213 atoms): 160 to 534 s each on 16 vCPUs (AMD EPYC, Intel Xeon)."]}